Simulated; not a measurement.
{"formula": "SrPd2P2", "space_group": "P4/mmm", "property": "orbital make-up of the electronic states", "method": {"name": "r²SCAN, with Löwdin's projections of the states", "program": "our DFT code", "known_error": "In our tests on 61 crystals, our DFT code and VASP agreed within 0.05 eV on a centre and 1 point on a share nine times in ten, but another choice of orbitals often changes a share by 10 to 60% of itself, and typically moves a centre by 0.1 eV, or by 0.3 for an early metal's d and 0.7 for a metal's p."}, "notes": ["Our DFT code projects the states on free atoms' orbitals, made orthogonal by Löwdin's method, and our own script averages over energy, so counts and shares are approximate.", "A shell's centre is the mean energy of the middle 80% of its filled states, over all its element's atoms, and its marks are the means around their 10% and 90% points. Its count includes its share of the bonds, so a formally empty shell has one too.", "Energies are from the Fermi level, and states are counted down to −12 eV, or −17 for P 3p. A shell may have gaps between its marks, so its centre is a mean and needn't be a level. Weight in a distant band can pull a mark far out, and the centre too.", "Densities of states are of both spins, and are converged to about 5%, except beside narrow peaks and in dips. Those at the Fermi level are averaged over about 0.1 eV, so beside a steep edge they take in its tail.", "The rest of the states lies in shells that aren't named, such as most elements' outer s, or in no orbital, as between the atoms. Most metals' empty p shells aren't projected on, so their neighbours' counts and shares take in part of that weight.", "The empty d shell of Sr is projected on for the shares, and not for the counts.", "The d shell of Sr is wide enough to take in part of the neighbours' states, so its weight at the Fermi level can be too high."], "caution": "The crystal's structure or ground state is in some doubt; see the notes after the results.", "values": {"filled_shells": {"Pd 4d": {"electrons_per_atom": 9.3, "centre_eV": -3.46, "lower_mark_eV": -5.5, "upper_mark_eV": -1.6}, "P 3p": {"electrons_per_atom": 3.8, "centre_eV": -4.43, "lower_mark_eV": -7.9, "upper_mark_eV": -1.2}}, "states_at_the_fermi_level_per_eV_per_atom": 0.33, "mean_states_per_eV_per_atom_in_ranges_from_the_fermi_level": {"−1.5 to 0 eV": 0.42, "−0.3 to 0 eV": 0.22, "0 to 0.3 eV": 0.4, "0 to 1.5 eV": 0.29}, "shares_at_the_fermi_level_percent": {"P 3p": 34, "Pd 4d": 32, "Sr 4d": 14, "the rest": 20}, "states_at_the_fermi_level_per_eV_per_atom_of_its_element": {"Sr 4d": 0.23, "Pd 4d": 0.27, "P 3p": 0.28}}, "structure": {"cell": {"a": 4.202, "c": 5.063}, "sites": [["Sr", "1a", 0, 0, 0], ["Pd", "2e", 0, 0.5, 0.5], ["P", "2h", 0.5, 0.5, 0.227]], "relaxed_in": "r²SCAN", "starting_structure": "a calculated one from the Alexandria database"}, "ground_state": {"method": "r²SCAN", "program": "our DFT code", "energy_above_hull_meV_per_atom": 27, "magnetic_order": "none"}, "notes_on_the_results": {"notes": ["Within 1.5 eV of the Fermi level the density of states, per eV and atom and averaged over about 0.1 eV, is highest (0.71) at −0.60 eV. It stays above half of that from −0.88 to −0.48 eV. Within 1.5 eV of the Fermi level it is lowest (0.19) at −0.25 eV.", "The remaining notes are on the crystal's structure and ground state.", "Another structure of this formula, a measured one (COD 1538576) in space group I4/mmm, lies 21 meV per atom below the crystal."]}, "run_times": {"this_property": ["Our DFT code, r²SCAN single point with density of states, 2 runs (5 atoms, 567 k-points, 3,328-point k-mesh for the density of states): 19 to 20 s each on 4 vCPUs (AMD EPYC).", "Of these, the runs added for the analysis of the shells (methods run: r²SCAN) used 80 vCPU-seconds.", "Of these, the runs added for the analysis of the Fermi level (methods run: r²SCAN) used 76 vCPU-seconds.", "A calculation may also rest on runs that weren't added for it."]}}